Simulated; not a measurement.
{"material": "amorphous SiO₂/largely crystalline HfO₂ with an oxide layer of 50% Dy and 50% Nb", "family": "dipole layers between amorphous silica and largely crystalline hafnia", "design": {"dopant": "Dy", "codopant": "Nb", "share": 50}, "added_cations_1e14_per_cm2": {"Dy": 3.63, "Nb": 3.63}, "method": "Learned potentials made this structure. NEP89 quenched the two films, and PET-MAD relaxed them, and then, with every mass set to 25 u, melted the middle of the stack at 5000 K, held it at 3200 K for 4.5 ps, cooled it to 1400 K in 9 ps and then to 100 K, and relaxed it. r²SCAN in our DFT code at 500 eV (PAW, Γ point, dipole correction) then relaxed it for up to 12 steps, towards 0.12 eV/Å. Atoms tagged 0 stayed where the potentials put them, and those tagged 2 moved as one body. The undoped stacks' and crystalline oxides' values were calculated beforehand in our DFT code, with the same PAW files. A threshold shift is the vacuum step of a blank, which is the same stack with a layer of HfO₂, less this stack's. The learned potential is poor for open 4f shells, so it melted Y in place of Dy, and only the DFT relaxation tells the two apart. There Dy is trivalent, with its 4f electrons held in the core, so their levels are left out of the gap.", "check_against_measurements": "This method missed its check: for six elements, differences between mean shifts were 0.32 V off, where 0.25 was allowed and predicting no change gives 0.44. That supports a large change's direction, and not its size. The other quantities are unchecked. Measured with Dy alone, in other stacks: about −0.25 V from a 1 nm cap, of which an unknown share reached the interface (Van Elshocht et al., Journal of Vacuum Science and Technology B 27, 209, 2009). No measured shift was compared for Nb.", "limits": "There is no silicon channel, gate metal or fixed charge, and the layer was put at the interface by hand. The potentials have no explicit long-range electrostatics. PET-MAD's energies favour large dipoles more than r²SCAN's do, so it probably exaggerates differences between layers. The slab's free faces can set its gap. The melt's height is fixed by an assumed volume for each oxide, which the added thickness mostly repeats.", "note": "This is one small glass. Its step scatters from glass to glass by 0.6 to 1.2 V, depending on the layer, so only the mean of many is a prediction. A state's shares are as our DFT code divides it among the atoms, and another division would give other shares.", "caution": "Some of these results are doubtful; see the notes after them.", "zero_of_the_shifts": "The blank only adds HfO₂ to HfO₂, which should shift nothing, yet its vacuum step lies 0.26 ± 0.05 V from that of the stack with no layer, for an unknown cause. So the zero of these shifts is unsure by about that much, and those from the blank were mostly more negative than the measured ones.", "threshold_shift_of_all_cells_V": {"mean": -0.308, "standard_error": 0.074, "cells": 126, "mean_from_the_stack_with_no_layer": -0.041}, "r2SCAN": {"vacuum_step_hafnia_less_silica_eV": -1.533, "slab_gap_eV": 2.902, "highest_filled_state_shares": {"O": 0.95, "Si": 0.02, "Hf": 0.01, "Nb": 0.0, "Dy": 0.02}, "lowest_empty_state_shares": {"O": 0.31, "Si": 0.0, "Hf": 0.03, "Nb": 0.65, "Dy": 0.01}, "threshold_shift_V": 0.032, "largest_force_left_eV_per_angstrom": 0.219, "dopants": {"Dy": {"effective_coordination_number": 5.08, "oxygen_bond_angstrom": 2.272, "share_of_its_oxygens_on_Si": 0.44, "share_of_its_oxygens_on_Hf": 0.28}, "Nb": {"effective_coordination_number": 5.51, "oxygen_bond_angstrom": 1.974, "share_of_its_oxygens_on_Si": 0.4, "share_of_its_oxygens_on_Hf": 0.4}}, "Si_O_Si_bridges": 41, "oxygens_on_one_Si": 14, "O_O_bonds": 0}, "structure_from_the_learned_potentials": {"cell_angstrom": [10.5, 10.5, 30.0], "elements": "O Si O O O O Si O O O Si O O O Si O O Si O Si O Si O O O Si O Si Si O Si Si O O O O Si O O O O O Si O O O O O Si Si Si Si O O O O O O O O Si O O Si Si Si O O Si O Si O O Hf O Hf Hf Hf Hf O Hf O Hf Hf O O Hf O Hf O Hf O Hf O O Hf O O O Hf O Hf O O O O O O O O O O Hf O O O O O O O O O O O Hf Hf Hf O Hf O O Hf O O O O Hf O Hf O Hf O O O Nb O O O Dy Nb Dy O O O O O Nb O O Dy O O O Dy O Nb O O", "tags": "010100001001101001000101011101000010001111011110110101011011111010010011112211221221121212112222111112212221122121222111122212211112121112222121111111111111111111111111", "positions_angstrom": [[2.121, 7.28, 5.463], [8.763, 1.657, 12.958], [10.264, 1.556, 8.198], [4.204, 4.334, 16.9], [2.691, 8.242, 7.953], [8.355, 8.876, 7.018], [4.831, 10.38, 6.347], [0.05, 10.174, 6.237], [0.716, 6.525, 12.694], [6.27, 8.581, 8.586], [0.687, 0.964, 6.974], [3.57, 1.072, 10.167], [1.222, 7.582, 10.146], [10.127, 7.461, 5.834], [4.632, 7.074, 11.785], [0.096, 8.623, 8.25], [5.405, 4.219, 6.613], [6.206, 9.195, 10.129], [1.073, 3.748, 7.803], [0.381, 2.865, 8.957], [3.674, 9.359, 5.768], [8.779, 3.756, 10.8], [3.021, 3.514, 5.94], [8.632, 0.087, 12.646], [0.8, 4.905, 5.479], [7.744, 3.281, 15.242], [9.233, 4.052, 15.373], [1.583, 6.59, 11.361], [0.868, 6.426, 6.047], [5.017, 8.328, 10.839], [1.425, 3.586, 6.228], [3.498, 0.993, 8.57], [4.831, 1.484, 5.873], [4.603, 10.494, 7.939], [8.395, 2.353, 11.506], [6.742, 6.724, 6.856], [9.913, 8.779, 6.788], [4.023, 2.496, 8.172], [5.255, 5.641, 11.369], [1.649, 5.152, 10.584], [6.283, 9.73, 13.228], [5.448, 3.118, 10.296], [6.857, 8.356, 7.1], [5.975, 0.34, 10.357], [4.878, 7.35, 13.383], [9.513, 3.65, 9.37], [6.602, 4.374, 15.545], [1.055, 6.288, 7.666], [5.083, 4.938, 15.624], [8.956, 8.121, 14.959], [1.317, 7.613, 8.556], [7.684, 9.278, 12.596], [0.813, 2.128, 5.825], [2.227, 3.554, 15.219], [2.126, 0.716, 7.717], [2.227, 6.641, 15.509], [1.938, 3.77, 12.757], [6.137, 9.443, 6.104], [7.485, 4.693, 10.488], [3.048, 7.014, 11.818], [5.011, 1.608, 10.799], [10.004, 4.247, 11.815], [8.004, 2.378, 16.584], [5.452, 5.758, 7.226], [5.87, 4.707, 10.194], [3.242, 7.932, 6.435], [4.287, 6.706, 6.62], [10.165, 1.816, 13.718], [4.372, 2.923, 6.628], [5.309, 5.519, 8.833], [1.081, 3.892, 11.414], [1.182, 2.644, 10.351], [9.871, 9.881, 19.342], [9.662, 3.132, 20.399], [2.602, 3.349, 22.516], [4.352, 4.763, 23.002], [7.979, 0.43, 19.234], [0.864, 0.455, 18.414], [4.352, 10.011, 23.015], [6.106, 5.875, 22.721], [9.466, 8.203, 20.354], [9.6, 3.346, 22.52], [0.852, 4.761, 23.002], [6.064, 8.432, 20.252], [4.692, 9.032, 15.774], [2.601, 0.623, 22.719], [2.787, 8.249, 20.278], [4.35, 8.637, 24.487], [6.067, 8.196, 17.032], [7.848, 3.388, 24.474], [2.456, 3.202, 20.495], [0.702, 1.856, 16.72], [9.602, 2.095, 24.104], [2.601, 8.597, 22.532], [4.348, 3.391, 24.472], [0.853, 10.009, 23.015], [6.127, 4.339, 19.036], [7.594, 2.386, 13.924], [0.797, 4.404, 17.08], [7.81, 5.693, 19.238], [7.93, 1.986, 20.622], [7.854, 4.761, 23.005], [0.851, 6.195, 24.532], [4.757, 9.096, 18.55], [4.352, 0.952, 24.532], [6.099, 3.351, 22.518], [6.099, 8.599, 22.532], [0.779, 4.392, 20.919], [8.009, 4.525, 20.88], [0.852, 0.951, 24.534], [0.854, 3.39, 24.472], [2.71, 9.117, 14.18], [2.602, 7.342, 24.111], [2.737, 4.232, 18.814], [7.857, 6.195, 24.535], [9.602, 0.618, 22.724], [6.104, 0.624, 22.721], [2.732, 6.962, 18.666], [6.11, 6.778, 18.553], [9.179, 4.172, 18.634], [4.282, 4.5, 20.853], [9.603, 5.873, 22.717], [9.6, 8.595, 22.53], [4.352, 6.196, 24.531], [6.043, 2.914, 20.414], [7.85, 10.009, 23.017], [6.102, 2.099, 24.102], [7.211, 9.204, 18.505], [4.327, 5.616, 19.116], [0.882, 7.867, 20.615], [5.092, 6.534, 16.022], [2.603, 2.1, 24.101], [9.448, 6.924, 18.738], [2.6, 5.876, 22.716], [2.897, 1.619, 17.926], [4.494, 9.76, 20.899], [4.18, 0.438, 19.136], [7.852, 0.95, 24.537], [9.603, 7.342, 24.111], [0.852, 8.637, 24.487], [6.104, 7.344, 24.113], [0.93, 1.95, 20.102], [7.847, 8.635, 24.488], [6.082, 1.259, 19.024], [2.475, 3.342, 17.037], [8.398, 8.05, 13.413], [9.499, 1.699, 18.537], [2.561, 1.242, 13.792], [0.642, 5.26, 14.382], [3.649, 7.673, 14.798], [0.815, 0.304, 14.829], [7.53, 8.852, 11.008], [1.136, 9.516, 17.096], [7.651, 8.048, 15.95], [2.3, 10.097, 19.584], [7.672, 7.144, 20.636], [9.742, 3.13, 17.098], [7.763, 9.746, 20.895], [4.154, 1.985, 20.5], [0.814, 7.33, 17.277], [9.982, 6.909, 15.44], [4.337, 4.656, 14.226], [9.713, 9.517, 15.129], [4.58, 0.07, 14.047], [4.5, 7.096, 20.562], [3.544, 2.844, 13.755], [4.724, 1.814, 12.386], [4.611, 2.079, 15.055]]}, "structure_after_r2SCAN": {"cell_angstrom": [10.5, 10.5, 30.0], "elements": "O Si O O O O Si O O O Si O O O Si O O Si O Si O Si O O O Si O Si Si O Si Si O O O O Si O O O O O Si O O O O O Si Si Si Si O O O O O O O O Si O O Si Si Si O O Si O Si O O Hf O Hf Hf Hf Hf O Hf O Hf Hf O O Hf O Hf O Hf O Hf O O Hf O O O Hf O Hf O O O O O O O O O O Hf O O O O O O O O O O O Hf Hf Hf O Hf O O Hf O O O O Hf O Hf O Hf O O O Nb O O O Dy Nb Dy O O O O O Nb O O Dy O O O Dy O Nb O O", "tags": "010100001001101001000101011101000010001111011110110101011011111010010011112211221221121212112222111112212221122121222111122212211112121112222121111111111111111111111111", "positions_angstrom": [[2.121, 7.28, 5.463], [8.819, 1.51, 12.77], [10.264, 1.556, 8.198], [4.403, 4.1, 16.704], [2.691, 8.242, 7.953], [8.355, 8.876, 7.018], [4.831, 10.38, 6.347], [0.05, 10.174, 6.237], [0.567, 6.542, 12.599], [6.27, 8.581, 8.586], [0.687, 0.964, 6.974], [3.568, 1.058, 10.175], [1.352, 7.66, 10.155], [10.127, 7.461, 5.834], [4.58, 6.983, 11.735], [0.096, 8.623, 8.25], [5.405, 4.219, 6.613], [6.114, 9.104, 10.14], [1.073, 3.748, 7.803], [0.381, 2.865, 8.957], [3.674, 9.359, 5.768], [8.751, 3.699, 10.762], [3.021, 3.514, 5.94], [8.621, -0.06, 12.508], [0.8, 4.905, 5.479], [7.965, 3.095, 15.126], [9.467, 3.816, 15.272], [1.53, 6.599, 11.347], [0.868, 6.426, 6.047], [4.85, 8.235, 10.744], [1.425, 3.586, 6.228], [3.498, 0.993, 8.57], [4.831, 1.484, 5.873], [4.603, 10.494, 7.939], [8.447, 2.218, 11.326], [6.742, 6.724, 6.856], [9.913, 8.779, 6.788], [4.023, 2.496, 8.172], [5.188, 5.551, 11.325], [1.517, 5.19, 10.504], [6.304, 9.684, 13.327], [5.434, 3.045, 10.301], [6.857, 8.356, 7.1], [5.939, 0.242, 10.408], [4.982, 7.284, 13.282], [9.539, 3.695, 9.358], [6.821, 4.184, 15.476], [1.055, 6.288, 7.666], [5.271, 4.679, 15.422], [9.014, 7.976, 14.935], [1.317, 7.613, 8.556], [7.641, 9.156, 12.617], [0.813, 2.128, 5.825], [2.176, 3.503, 15.022], [2.126, 0.716, 7.717], [2.305, 6.409, 15.294], [1.96, 3.811, 12.615], [6.137, 9.443, 6.104], [7.45, 4.623, 10.485], [2.999, 6.818, 11.984], [5.012, 1.538, 10.85], [9.955, 4.173, 11.83], [8.212, 2.062, 16.354], [5.452, 5.758, 7.226], [5.838, 4.635, 10.168], [3.242, 7.932, 6.435], [4.287, 6.706, 6.62], [10.267, 1.621, 13.445], [4.372, 2.923, 6.628], [5.309, 5.519, 8.833], [1.009, 3.907, 11.324], [1.182, 2.626, 10.336], [10.038, 9.359, 19.065], [9.878, 2.639, 20.181], [2.826, 2.816, 22.302], [4.576, 4.23, 22.787], [8.188, -0.064, 19.027], [1.088, -0.047, 18.176], [4.576, 9.477, 22.801], [6.33, 5.342, 22.507], [9.663, 7.709, 20.137], [9.825, 2.812, 22.306], [1.076, 4.227, 22.787], [6.268, 7.908, 20.082], [4.719, 8.806, 15.713], [2.826, 0.09, 22.505], [3.039, 7.752, 20.045], [4.575, 8.103, 24.273], [6.1, 7.789, 16.899], [8.072, 2.854, 24.26], [2.654, 2.634, 20.273], [0.923, 1.326, 16.382], [9.827, 1.561, 23.889], [2.825, 8.064, 22.317], [4.572, 2.858, 24.258], [1.077, 9.475, 22.801], [6.333, 3.815, 18.825], [7.724, 2.3, 13.754], [1.077, 3.799, 17.106], [7.996, 5.183, 19.023], [8.15, 1.47, 20.39], [8.078, 4.228, 22.791], [1.076, 5.662, 24.318], [4.815, 8.527, 18.443], [4.577, 0.419, 24.318], [6.323, 2.817, 22.303], [6.324, 8.065, 22.318], [1.017, 3.872, 20.688], [8.211, 4.014, 20.67], [1.077, 0.417, 24.319], [1.079, 2.856, 24.258], [2.766, 9.024, 14.069], [2.826, 6.808, 23.897], [3.084, 3.591, 18.577], [8.082, 5.661, 24.321], [9.826, 0.084, 22.51], [6.328, 0.09, 22.507], [2.941, 6.403, 18.479], [6.289, 6.268, 18.309], [9.362, 3.672, 18.434], [4.503, 3.96, 20.651], [9.827, 5.34, 22.503], [9.824, 8.061, 22.316], [4.576, 5.663, 24.317], [6.245, 2.402, 20.207], [8.075, 9.475, 22.803], [6.326, 1.565, 23.888], [7.284, 8.752, 18.358], [4.543, 5.087, 18.914], [1.096, 7.402, 20.296], [5.158, 6.278, 15.737], [2.827, 1.566, 23.887], [9.627, 6.42, 18.541], [2.825, 5.342, 22.502], [3.042, 1.11, 17.826], [4.716, 9.252, 20.72], [4.366, -0.053, 18.988], [8.076, 0.416, 24.323], [9.828, 6.808, 23.897], [1.076, 8.103, 24.273], [6.328, 6.811, 23.898], [1.09, 1.412, 19.947], [8.072, 8.102, 24.274], [6.264, 0.781, 18.805], [2.843, 2.828, 16.752], [8.432, 7.951, 13.39], [9.736, 1.201, 18.269], [2.552, 1.092, 13.407], [0.607, 5.188, 14.246], [3.686, 7.529, 14.661], [0.835, 0.026, 14.488], [7.365, 8.658, 11.07], [1.392, 8.968, 16.956], [7.704, 7.759, 15.86], [2.487, 9.622, 19.437], [7.872, 6.628, 20.423], [10.028, 2.655, 16.898], [8.003, 9.233, 20.688], [4.367, 1.441, 20.365], [1.008, 6.884, 17.25], [10.071, 6.774, 15.367], [4.606, 4.232, 14.032], [9.693, 9.406, 15.152], [4.548, -0.004, 14.097], [4.716, 6.566, 20.38], [3.299, 2.762, 13.609], [4.799, 1.73, 12.452], [3.996, 1.869, 15.35]]}, "notes_on_the_results": {"known_limit": "Where our DFT code holds a lanthanide's 4f shell in the core, it uses pslibrary's PAW files with an added f projector. That projector was set by agreement with VASP, so a repeat in VASP isn't wholly independent. "}, "run_times": ["melt and quench of 2 cells with the learned potential PET-MAD, 64 runs (168 atoms): 1,987 to 5,715 s each on 4 vCPUs (AMD EPYC, Intel Xeon).", "r²SCAN relaxation in our DFT code, 127 runs (168 atoms): 121 to 622 s each on 16 vCPUs (AMD EPYC, Intel Xeon).", "HSE06 single point in our DFT code, 4 runs (168 atoms): 424 to 1,151 s each on 16 vCPUs (AMD EPYC, Intel Xeon)."]}